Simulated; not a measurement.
{"formula": "FePS3", "space_group": "C2/m", "property": "relaxed structure and ground state", "method": {"name": "rev-vdW-DF2", "program": "VASP 6.6.1", "in_general": "The crystal is relaxed with density functional theory in VASP, a plane-wave PAW code, using rev-vdW-DF2, a nonlocal van der Waals functional, with spin. DFT starts from a learned potential's guess (PET-MAD or PET-OMat) where that lies near the starting structure, and from the starting structure too where the guess goes far. A few collinear magnetic orders are tried wherever a moment survives, and the relaxation keeps the starting symmetry unless such an order lowers it. All this is at 0 K, for perfectly ordered crystals, without zero-point energy, spin–orbit coupling or a Hubbard U. VASP gives the energies, forces and stresses, and our own optimiser moves the atoms and the cell, with the stress corrected for the finite cutoff."}, "values": {"volume_Å3_per_atom": 16.9, "density_g_per_cm3": 3.6, "formation_energy_eV_per_atom": -0.308, "band_gap_eV": 0.07, "least_direct_gap_eV": 0.18, "magnetic_order": "none"}, "structure": {"cell": {"a": 5.762, "b": 9.962, "c": 6.219, "beta": 108.78}, "sites": [["Fe", "4g", 0, 0.1668, 0], ["P", "4i", 0.4344, 0, 0.8166], ["S", "4i", 0.217, 0, 0.2346], ["S", "8j", 0.2646, 0.3162, 0.233]], "relaxed_in": "rev-vdW-DF2", "starting_structure": "a measured one from the Crystallography Open Database", "before_relaxation": {"space_group": "C2/m", "cell": {"a": 5.934, "b": 10.28, "c": 6.772, "beta": 107.2}, "sites": [["Fe", "4g", 0, 0.1672, 0], ["P", "4i", 0.4429, 0, 0.8292], ["S", "4i", 0.2508, 0, 0.2474], ["S", "8j", 0.2481, 0.3341, 0.2479]]}}, "measured": ["Measured at an unlisted temperature: a = 5.934 Å, b = 10.280 Å, c = 6.772 Å and β = 107.20° (Klingen et al., Zeitschrift für anorganische und allgemeine Chemie 401, 97, 1973; COD 1527654). The relaxed volume is 14.4% smaller. In the measured cell, the relaxed fractional coordinates put every atom within 0.25 Å of its measured place. One Fe atom's 6 nearest S in the measured crystal lie at a mean of 2.55 Å, and in the relaxed one the same atoms lie at a mean of 2.29 Å. One P atom's 3 nearest S in the measured crystal lie at a mean of 2.03 Å, and in the relaxed one the same atoms lie at a mean of 2.13 Å. Either the calculation or the measurement may be at fault, since published coordinates are often much less sure than the cell."], "notes_on_the_results": {"notes": ["Relaxed FePS₃: space group C2/m, 10 atoms in the primitive cell, 16.90 Å³ per atom, 3.60 g/cm³", "Neighbours: Fe has 6 S (2 at 2.28, 2 at 2.29 and 2 at 2.30 Å) [FeS₆ octahedron, angles 87 to 99°]. P has 3 S at 2.13 Å and 1 P at 2.16 Å. S1 has 1 P at 2.13 Å and 2 Fe at 2.30 Å. S2 has 1 P at 2.13 Å and 2 Fe at 2.28 and 2.29 Å. The shortest Fe–Fe distance is 3.32 Å.", "The strongest bonds, judged by their lengths, form layers, and the shortest contact between those is P–S at 3.43 Å.", "DFT ends in this structure both from the starting structure and from a learned potential's guess.", "Formation energy: −0.308 eV per atom, from ferromagnetic bcc Fe (space group Im-3m), black P (space group Cmce; measured enthalpies usually start from red P or else from white P, which lies higher) and orthorhombic S₈ (space group Fddd).", "Magnetism: no moments.", "This is the lowest state found from 24 collinear starts. With each relaxed and with the full k-points, this state lies 167 meV per Fe below parallel spins.", "Band gap (rev-vdW-DF2): 0.07 eV, indirect, from a point near k = (0.11, 0.51, 0.34) to a point near k = (0.5, 0, −0.48). The least direct gap is 0.18 eV, at a point near k = (0.42, 0, −0.43). Here k is in the reciprocal axes of the conventional cell."]}, "run_times": {"this_calculation": ["VASP, rev-vdW-DF2 single point, 15 runs (10 atoms, light settings): from 45 s (3×3×3 k-mesh, spin-polarised) to 4.0 min (180 k-points, spin-polarised) on 16 vCPUs, summing to 32 min.", "VASP, rev-vdW-DF2 single point, 17 runs (20 atoms, spin-polarised, light settings): from 1.9 min to 6.0 min (both of those: 80 k-points) on 32 vCPUs, summing to 64 min.", "The learned potential PET-OMat, finite-difference Hessian to precondition DFT's relaxation, 10 runs: from 8 s to 17 s (both of those: 10 atoms) on 4 vCPUs (Intel Xeon), summing to 1.9 min.", "VASP, rev-vdW-DF2 relaxation, 7 runs (10 atoms): from 3.1 min (135 k-points, 3 steps) to 26 min (100 k-points, spin-polarised, 10 steps) on 16 vCPUs, summing to 73 min.", "VASP, rev-vdW-DF2 relaxation, 3 runs (20 atoms, spin-polarised): from 23 min (54 k-points, 7 steps) to 26 min (147 k-points, 3 steps) on 32 vCPUs (AMD EPYC), summing to 73 min.", "VASP, rev-vdW-DF2 single point with band energies (10 atoms, 135 k-points, bands at 336 k-points): 5.2 min on 16 vCPUs (Intel Xeon).", "Together these used 103 vCPU-hours."]}}